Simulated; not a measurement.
{"formula": "MnRhIrAl", "space_group": "F-43m", "property": "magnetic ground state among collinear orders", "method": {"name": "r²SCAN", "program": "dft", "known_error": "On metals of V to Ni other than oxides and halides in our tests, it told rightly whether a magnet has a net moment or is an antiferromagnet in 82 of 96, made strong magnets' net moments 14% too large on average, and gave moments to 13 of 22 that have no magnetic order. Its competing phases and elements may have used any of our builds. Put on one zero, their energies agreed within 0.13 meV per atom in nine of ten, but about one magnetic run in fifty ended in another state."}, "notes": ["The moments are spins alone, and a site's is that within a sphere whose radius is about 0.4 of its atom's shortest bond.", "The values with spin–orbit coupling rest on a further run, with no atom moved and the spins started along c. All the others leave it out.", "Plain r²SCAN's moments in the antiferromagnetic metals that we tested were about right where the measured ones are large, but 1 to 2 μB too high where those are about 2 μB or less. Plain r²SCAN also gives moments, small or large, to many metals that have no magnetic order."], "caution": "Some of these results are doubtful; see the notes after them.", "structure": {"cell": {"a": 6.022}, "sites": [["Mn", "4a", 0, 0, 0], ["Rh", "4c", 0.25, 0.25, 0.25], ["Ir", "4d", 0.75, 0.75, 0.75], ["Al", "4b", 0.5, 0.5, 0.5]], "relaxed_in": "r²SCAN", "starting_structure": "a calculated one from the Alexandria database"}, "values": {"magnetic_order": "antiferromagnetic", "kind_of_order_is_decided_in_this_method": true, "net_moment_μB_per_formula_unit": 0.0, "site_moments_μB": {"Mn": [3.81, -3.81], "Rh": [0.2, -0.2], "Ir": [0.08, -0.08]}, "with_spin_orbit": {"sizes_of_spin_moments_μB": {"Mn": 3.8, "Rh": 0.21}}, "without_it_on_the_same_k_points": {"sizes_of_spin_moments_μB": {"Mn": 3.81, "Rh": 0.21}}, "list_of_orders": [{"order": "the ground state's order (spins opposed in half of the Mn–Mn pairs at 4.25 Å and all at 6.01 Å)", "energy_meV_per_magnetic_atom": -32}, {"order": "parallel spins", "energy_meV_per_magnetic_atom": 0}, {"order": "spins opposed in 2/3 of the Mn–Mn pairs at 4.25 Å and 1/3 at 6.01 Å", "energy_meV_per_magnetic_atom": 38}, {"order": "spins opposed in 2/3 of the Mn–Mn pairs at 4.25 Å and none at 6.01 Å", "energy_meV_per_magnetic_atom": 39}]}, "ground_state": {"method": "r²SCAN", "program": "dft", "energy_above_hull_meV_per_atom": 20}, "notes_on_the_results": {"notes": ["By their coarse meshes of k-points, the list's energies can be several meV off.", "Spins are opposed in half of the Mn–Mn pairs at 4.26 Å and in all at 6.02 Å. The spins form alternating (111) layers, 3.5 Å apart.", "This is the lowest state found from five collinear starts. The list's distances and energies, per Mn, are from rougher runs with fewer k-points, on the structure relaxed from parallel spins. With the two compared states relaxed and with the full k-points, this state lies 31 meV per Mn below parallel spins.", "In its magnetic order, a distortion shifts atoms by up to 0.01 Å, which is averaged out in the structure that is given."]}}